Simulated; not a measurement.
{"formula": "K2Cu2MgSe4", "space_group": "C2/m", "property": "optical response and colour of a metal", "method": {"name": "r²SCAN", "program": "dft", "known_error": "In our tests on 21 metals, its reflectance near 633 nm missed the measured one by 4 percentage points in the median, but by 19 to 28 in copper, TiN and AuAl₂, and in an earlier test by 38 in VN."}, "notes": ["The spectrum is that of independent particles, without local fields or spin–orbit coupling. The free electrons' damping isn't calculated, but taken as 0.1 eV. The transitions between bands are smeared by 0.1 eV, and their lifetimes, which would smooth peaks and dips, are left out.", "A reflectance is a flat surface's at normal incidence, and the colour is that of its mirror reflection in daylight. They and ε are means over polarisations. The film is free-standing and has that mean ε, and the sunlight is AM1.5G. The sphere is far smaller than the wavelength, and a value for a range is a mean over photon energy. The dip is the lowest clear local minimum from 390 to 750 nm, and its place is only rough.", "r²SCAN puts the filled d bands of Cu too high, so any transitions from them begin too low, in a true metal by some tenths of an eV.", "The lowest plasmon is taken as the first energy at which ε₁ rises through zero with an ε₂ under 2, or under 5 if that zero is sharp. The strongest peak of energy loss can lie far higher."], "values": {"unscreened_plasma_energy_of_free_electrons_eV": 2.32, "least_unscreened_plasma_energy_over_polarisations_eV": 1.09, "polarisation_of_plasmon_and_onset": "in the direction in which the crystal conducts best", "lowest_plasmon_eV": 1.72, "interband_onset_eV": null, "width_of_clear_window_above_plasmon_eV": 0.23, "reflectance_percent": {"450 nm": 13, "550 nm": 12, "633 nm": 8, "650 nm": 6}, "permittivity_at_633_nm": {"ε1": 2.9, "ε2": 0.63}, "dip_in_reflectance": {"wavelength_nm": 680, "reflectance_percent": 4}, "interband_ε2": {"0.5 eV": 17, "0.75 eV": 4.7, "1 eV": 2.7, "1.25 eV": 1.8, "1.5 eV": 1.7, "2 eV": 0.7, "3 eV": 1.0, "5 eV": 4.3}, "colour_CIELAB": {"L*": 41, "a*": -7, "b*": -3, "C*": 8}, "sunlight_absorbed_by_an_opaque_piece_percent": 71, "daylight_through_a_10_nm_film_percent": 86, "width_of_hyperbolic_range_eV": 0.49, "absorption_of_a_small_sphere_in_water_um2_per_um3": {"400 to 700 nm": 7.0, "700 to 1350 nm": 22}, "mean_interband_ε2_from_800_to_2500_nm": 4.1}, "structure": {"cell": {"a": 14.991, "b": 3.827, "c": 7.827, "beta": 108.79}, "sites": [["K", "4i", 0.126, 0, 0.5453], ["Cu", "4i", 0.3194, 0, 0.0175], ["Mg", "2a", 0, 0, 0], ["Se", "4i", 0.2039, 0, 0.1808], ["Se", "4i", 0.477, 0, 0.2242]], "relaxed_in": "r²SCAN", "starting_structure": "a calculated one from the Alexandria database"}, "ground_state": {"method": "r²SCAN", "program": "dft", "energy_above_hull_meV_per_atom": 64, "magnetic_order": "none"}, "notes_on_the_results": {"notes": ["The free electrons' plasma energy is 2.32 eV (3.2 along b, 2.2 along a and 1.1 perpendicular to the ab plane). The plasmon is given for light polarised in the direction in which the crystal conducts best. With the transitions between bands, the lowest plasmon lies at 1.72 eV, where that polarisation's ε₁ rises through zero and ε₂, with the free electrons' part, is 0.82.", "Up to 8 eV, the mean ε₂ of the transitions between bands has a local peak of 1.6 at 2.5 eV. For light polarised in the direction in which the crystal conducts best, the ε₂ of the transitions between bands is already over 1 at 0.3 eV, the lowest energy that is looked at, so no onset is given. But it falls under 1 higher up. Counting only energies below 5 eV, it stays there longest from 2.84 eV, and that stretch ends at 4.20 eV. It stays under 1 from the plasmon up to 1.95 eV, which is a clear window of 0.23 eV.", "At 633 nm, depending on the polarisation, the reflectance runs from 6 to 10%, a contrast of 5 points by the unrounded values.", "Between 0.5 and 5 eV, a small sphere of it in water absorbs with its most prominent peak at 1.43 eV, where its cross-section for each volume is 47 μm² per μm³ and ε is −3.3 + 1.2i for the polarisation that absorbs most. The sphere's plasmon needs ε₁ near −3.5 and a small ε₂.", "From 1.04 eV to 1.53 eV the crystal is hyperbolic: ε₁ is negative for one polarisation and positive for another, and in both larger in size than ε₂. The loss matters least at 1.24 eV, where ε is −6.3 + 2.6i along b and 4.1 + 2.4i nearly perpendicular to the ab plane. Its lower end is set by the positive ε₁, and just beyond it ε is 2.7 + 2.8i perpendicular to the ab plane. Its upper end is set by the positive ε₁, and just beyond it ε is 3.9 + 4.0i nearly perpendicular to the ab plane."]}, "run_times": {"this_property": ["r²SCAN single point with independent-particle optics (9 atoms, 288 k-points, 126 bands, k·p interpolation between the k-points): 2.3 min on 4 vCPUs (Intel Xeon)."]}}